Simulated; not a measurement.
{"formula": "Y2Mn2GeSiC", "space_group": "Cm", "property": "orbital make-up of the electronic states", "method": {"name": "r²SCAN, with Löwdin's projections of the states", "program": "our DFT code", "known_error": "In our tests on 61 crystals, our DFT code and VASP agreed within 0.05 eV on a centre and 1 point on a share nine times in ten, but another choice of orbitals often changes a share by 10 to 60% of itself, and typically moves a centre by 0.1 eV, or by 0.3 for an early metal's d and 0.7 for a metal's p."}, "notes": ["Our DFT code projects the states on free atoms' orbitals, made orthogonal by Löwdin's method, and our own script averages over energy, so counts and shares are approximate.", "A shell's centre is the mean energy of the middle 80% of its filled states, over all its element's atoms, and its marks are the means around their 10% and 90% points. Its count includes its share of the bonds, so a formally empty shell has one too.", "Energies are from the Fermi level, and states are counted down to −12 eV, or −17 for Y 4d, Ge 4s, Ge 4p, Si 3p and C 2p. A shell may have gaps between its marks, so its centre is a mean and needn't be a level. Weight in a distant band can pull a mark far out, and the centre too.", "Densities of states are of both spins, and are converged to about 5%, except beside narrow peaks and in dips. Those at the Fermi level are averaged over about 0.1 eV, so beside a steep edge they take in its tail.", "The rest of the states lies in shells that aren't named, such as most elements' outer s, or in no orbital, as between the atoms. Most metals' empty p shells aren't projected on, so their neighbours' counts and shares take in part of that weight.", "The d shell of Y is wide enough to take in part of the neighbours' states, so its weight in the filled states and at the Fermi level can be too high.", "The remaining notes are on the crystal's structure and ground state.", "r²SCAN can give a metal moments that are too large, or that the real one lacks, and can choose the wrong order."], "structure": {"cell": {"a": 10.914, "b": 3.882, "c": 7.019, "beta": 127.49}, "sites": [["Y", "2a", 0, 0, 0], ["Y", "2a", 0.1318, 0, 0.5764], ["Mn", "2a", 0.3636, 0, 0.1991], ["Mn", "2a", 0.7651, 0, 0.3668], ["Ge", "2a", 0.4249, 0, 0.6135], ["Si", "2a", 0.7113, 0, 0.9688], ["C", "2a", 0.565, 0, 0.2863]], "relaxed_in": "r²SCAN", "starting_structure": "a calculated one from the Open Quantum Materials Database"}, "values": {"filled_shells": {"Y 4d": {"electrons_per_atom": 2.1, "centre_eV": null, "lower_mark_eV": null, "upper_mark_eV": -0.7}, "Mn 3d": {"electrons_per_atom": 5.7, "centre_eV": -2.84, "lower_mark_eV": -4.5, "upper_mark_eV": -0.9}, "Ge 4s": {"electrons_per_atom": 1.4, "centre_eV": -9.27, "lower_mark_eV": -10.4, "upper_mark_eV": -5.4}, "Ge 4p": {"electrons_per_atom": 3.2, "centre_eV": -3.14, "lower_mark_eV": -5.7, "upper_mark_eV": -1.1}, "Si 3p": {"electrons_per_atom": 3.2, "centre_eV": -3.16, "lower_mark_eV": -5.7, "upper_mark_eV": -1.2}, "C 2p": {"electrons_per_atom": 3.4, "centre_eV": -3.27, "lower_mark_eV": -4.8, "upper_mark_eV": -1.3}}, "states_at_the_fermi_level_per_eV_per_atom": 0.44, "mean_states_per_eV_per_atom_in_ranges_from_the_fermi_level": {"−1.5 to 0 eV": 0.48, "−0.3 to 0 eV": 0.31, "0 to 0.3 eV": 0.47, "0 to 1.5 eV": 0.57}, "shares_at_the_fermi_level_percent": {"Mn 3d": 46, "Y 4d": 27, "Ge 4p": 9, "Si 3p": 8, "C 2p": 3, "the rest": 7}, "states_at_the_fermi_level_per_eV_per_atom_of_its_element": {"Y 4d": 0.41, "Mn 3d": 0.7, "Ge 4s": 0.013, "Ge 4p": 0.28, "Si 3p": 0.25, "C 2p": 0.1}}, "ground_state": {"method": "r²SCAN", "program": "our DFT code", "energy_above_hull_meV_per_atom": 2, "magnetic_order": "ferrimagnetic"}, "notes_on_the_results": {"notes": ["Part of Y 4d lies far down, among the s bands, which pull its lower mark down to −8.6 eV, and can pull its centre too, which comes out at −2.92 eV, so neither is given as a value.", "Within 1.5 eV of the Fermi level the density of states, per eV and atom and averaged over about 0.1 eV, is highest (0.78) at +0.80 eV. Within 1.5 eV of the Fermi level it is lowest (0.23) at −0.30 eV."]}, "run_times": {"this_property": ["Our DFT code, r²SCAN single point with density of states (7 atoms, 11×11×11 k-mesh, 19×19×19 k-mesh for the density of states, spin-polarised): 4.1 min on 16 vCPUs (AMD EPYC)."]}}